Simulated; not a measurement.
{"formula": "Rb2Sn2Ge2O7", "space_group": "P-3m1", "property": "orbital make-up of the electronic states", "method": {"name": "r²SCAN, with Löwdin's projections of the states", "program": "our DFT code", "known_error": "In our tests on 61 crystals, our DFT code and VASP agreed within 0.05 eV on a centre and 1 point on a share nine times in ten, but another choice of orbitals often changes a share by 10 to 60% of itself, and typically moves a centre by 0.1 eV, or by 0.3 for an early metal's d and 0.7 for a metal's p."}, "notes": ["Our DFT code projects the states on free atoms' orbitals, made orthogonal by Löwdin's method, and our own script averages over energy, so counts and shares are approximate.", "A shell's centre is the mean energy of the middle 80% of its filled states, over all its element's atoms, and its marks are the means around their 10% and 90% points. Its count includes its share of the bonds, so a formally empty shell has one too.", "What a shell has below the lowest energy that is counted, as in the 2s bands of N, O and F, is left out, so its count can be short.", "Energies are from the valence-band top, and states are counted down to −12 eV, or −17 for Rb 4p, Sn 5s and Ge 4s. A shell may have gaps between its marks, so its centre is a mean and needn't be a level. Weight in a distant band can pull a mark far out, and the centre too.", "The shares of the highest filled and the lowest empty state are means over any states that are degenerate with them. Those within 0.3 eV can differ, since a flatter band nearby can outweigh that state.", "The rest of the states lies in shells that aren't named, such as most elements' outer s, or in no orbital, as between the atoms. Most metals' empty p shells aren't projected on, so their neighbours' counts and shares take in part of that weight.", "These states are calculated without spin–orbit coupling, which would split Rb 4p and Sn 5p.", "The remaining notes are on the crystal's structure and ground state.", "The gap in r²SCAN is typically 20 to 30% too narrow, by our tests."], "structure": {"cell": {"a": 5.756, "c": 8.152}, "sites": [["Rb", "2d", "1/3", "2/3", 0.4066], ["Sn", "2d", "1/3", "2/3", 0.8718], ["Ge", "2c", 0, 0, 0.2151], ["O", "1a", 0, 0, 0], ["O", "6i", 0.1663, 0.8337, 0.7166]], "relaxed_in": "r²SCAN", "starting_structure": "a calculated one, made by putting other elements into a structure from the Materials Project or the Crystallography Open Database and relaxing it with the learned potential PET-OMat"}, "values": {"filled_shells": {"Rb 4p": {"electrons_per_atom": 6.0, "centre_eV": -9.68, "lower_mark_eV": -9.9, "upper_mark_eV": -9.4}, "Sn 5s": {"electrons_per_atom": 1.5, "centre_eV": -3.92, "lower_mark_eV": -7.6, "upper_mark_eV": -0.2}, "Sn 5p": {"electrons_per_atom": 1.3, "centre_eV": -2.66, "lower_mark_eV": -5.3, "upper_mark_eV": -0.3}, "Ge 4s": {"electrons_per_atom": 0.5, "centre_eV": -7.99, "lower_mark_eV": -9.3, "upper_mark_eV": -5.4}, "Ge 4p": {"electrons_per_atom": 1.0, "centre_eV": -4.81, "lower_mark_eV": -7.4, "upper_mark_eV": -3.2}, "O 2p": {"electrons_per_atom": 5.1, "centre_eV": -3.11, "lower_mark_eV": -6.5, "upper_mark_eV": -1.6}}, "shares_within_0.3_eV_of_the_valence_band_top_percent": {"Sn 5s": 39, "O 2p": 34, "Sn 5p": 21, "Ge 4p": 2, "the rest": 4}, "shares_within_0.3_eV_of_the_conduction_band_bottom_percent": {"Sn 5p": 68, "O 2p": 16, "Ge 4s": 2, "the rest": 13}, "shares_of_the_highest_filled_state_percent": {"Sn 5s": 50, "O 2p": 28, "Sn 5p": 14, "Ge 4p": 4, "Ge 4s": 1, "the rest": 3}, "shares_of_the_lowest_empty_state_percent": {"Sn 5p": 70, "O 2p": 14, "Ge 4s": 2, "the rest": 14}}, "ground_state": {"method": "r²SCAN", "program": "our DFT code", "energy_above_hull_meV_per_atom": 0, "magnetic_order": "none"}, "notes_on_the_results": {"notes": ["The highest energy at which Rb 4p holds most of the states is −9.35 eV, and the next band begins 0.05 eV above that."]}, "run_times": {"this_property": ["Our DFT code, r²SCAN single point with density of states (13 atoms, 75 k-points, 847-point k-mesh for the density of states): 18 s on 16 vCPUs (Intel Xeon)."]}}